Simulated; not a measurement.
{"property": "binding energies and charge levels of a defect pair", "host": "wurtzite AlN", "formula": "AlN", "space_group": "P6_3mc", "defect": "Si on a site of Al next to an interstitial N", "symbol": "Si_Al–N_i", "method": "The defects' values and the gaps are calculated by DFT, and not measured. The main ones are the hybrid HSE06's, with PBE0's and r²SCAN's beside them where those were obtained. The program is the DFT code, a plane-wave PAW code, at 420 eV, with one mean-value k-point in each supercell. In every functional the cell is held at r²SCAN's lattice, and the host's sites and the distances between them are r²SCAN's. At each charge r²SCAN relaxed many starts in the small cell (sites, bonds made or broken, spins and random moves), and the best of those in the main cell. HSE06 then relaxed the best few at the charges that might be stable, with further starts where a carrier might settle on one atom. PBE0, whose gap is wider, relaxed HSE06's lowest states again. Charged cells have Kumagai and Oba's correction (Phys. Rev. B 89, 195205), by our own code, with the static permittivity. Band edges are the perfect crystal's in the same functional, a hybrid's from a coarse mesh plus r²SCAN's change to a fine one, and they aren't shifted to the measured gap. As a check of the size, r²SCAN's lowest structures were relaxed again in the large cell. There is no spin–orbit coupling, dispersion term or vibrational energy. Each run's spin is collinear and fixed. Open shells with no net spin were tried only on dangling bonds in a covalent crystal, or where some moments had turned over by themselves. Holes on separate anions were mostly tried only with parallel spins, so their net spin is undecided.", "known_error": "Against 60 measured levels of pairs, most of them in Si and none a deep one in an oxide, this method's HSE06 missed by 0.09 eV on average and by at most 0.42, so close levels or spins may be in the wrong order, and 14 of the 60 came out metastable or at or beyond a band's edge. Against 18 measured binding energies HSE06 missed by 0.21 eV on average and by at most 0.74, nearly always binding too strongly. Other functionals' values weren't checked against measurements. Levels in wide-gap oxides and nitrides are probably less sure, since they move with the share of exact exchange. The large cell moved about 95% of r²SCAN's levels and bindings by 0.09 eV or less, though it tends to move a layered host's further. Searching 61 defects again, with three times the random moves, found a lower state in HSE06 for 5 of them, by 0.2 to 0.5 eV, and at 7 of 183 stable charges.", "definitions": "The two parts are nearest neighbours of their kinds of site, and an interstitial lies beside its partner or on an atom beside it. A binding energy is the separate parts' energy less the pair's, so it's positive where they attract. At a fixed charge the parts share it in the cheapest way that their counted states allow, which may leave a hole (h⁺) or an electron (e⁻) to the crystal. At a given Fermi level each has its own stable charge, and electrons come and go at that level. A neutral defect is the lowest of its neutral state and its charged ones with their carriers given to the crystal, at the band's edge or self-trapped. Each charge has the lowest sites, shape and spin that were found for it, so a level may join states on unlike sites. Levels are thermodynamic. Stable charges, structures and unlabelled values are HSE06's. A level at or just beyond an edge is of a localised state, and may lie inside the real gap, above all where HSE06's is too narrow. Another functional's values are for the same charges, from its own valence band, and may lie outside its own gap. They're left out where no such state was obtained in it, or its lowest isn't counted. A state isn't counted if a carrier has over 30% of its weight spread on the far half of the atoms, so shallow, hydrogen-like levels are missing, and such a donor or acceptor shows as charged across the gap. Nor is one in which the host breaks down at an extreme charge, by joining its anions with more holes than the parts bring or by further atoms leaving their sites, though most that have a milder charge's shape do count, as do most pairs with v_O at +2. Such states weren't searched in full. A state's energy is its cell's less the perfect cell's, with its electrons exchanged at the valence band's top and no reservoir for its atoms. Its nearest atoms are in Å from its middle. An atom's moment is the spin in its share of the cell, which can be a neighbour's dangling bond's. A small v is a vacancy.", "notes_with_values_in_HSE06_unless_they_name_another_method": ["Some of these results are doubtful; see the notes after them."], "band_gap_eV": {"HSE06": 5.6, "PBE0": 6.32, "r2SCAN": 4.88}, "binding_energies": {"at_fixed_charge": [{"reaction": "Si_Al(+1) + N_i(+1) → Si_Al–N_i(+2)", "binding_eV": {"HSE06": -0.65, "PBE0": -0.65, "r2SCAN": -0.61, "r2SCAN_in_the_large_cell": -0.62}}, {"reaction": "Si_Al(+1) + N_i(0) → Si_Al–N_i(+1)", "binding_eV": {"HSE06": 0.27, "PBE0": 0.27, "r2SCAN": 0.28, "r2SCAN_in_the_large_cell": 0.27}}, {"reaction": "Si_Al(+1) + N_i(-1) → Si_Al–N_i(0)", "binding_eV": {"HSE06": 1.24, "PBE0": 1.24, "r2SCAN": 1.23, "r2SCAN_in_the_large_cell": 1.21}}, {"reaction": "Si_Al(+1) + N_i(-3) → Si_Al–N_i(-2)", "binding_eV": {"HSE06": 2.01, "PBE0": 2.01, "r2SCAN": 2.02, "r2SCAN_in_the_large_cell": 2.07}}], "by_fermi_level_in_HSE06": [{"fermi_level": "the valence band's top", "reaction": "Si_Al(+1) + N_i(+3) + 2 e⁻ → Si_Al–N_i(+2)", "binding_eV": {"HSE06": -1.26}}, {"fermi_level": "mid-gap", "reaction": "Si_Al(+1) + N_i(-1) → Si_Al–N_i(0)", "binding_eV": {"HSE06": 1.24}}, {"fermi_level": "the conduction band's bottom", "reaction": "Si_Al(-1) + N_i(-3) → Si_Al–N_i(-2) + 2 e⁻", "binding_eV": {"HSE06": 1.89}}], "between_neutral_defects_in_HSE06": {"binding_eV": {"HSE06": 4.13}, "with_their_carriers_in_the_crystal": ["Si_Al(+1)"]}}, "stable_charges_in_HSE06": [2, 1, 0, -2], "charge_transition_levels": [{"transition": "(+2/+1)", "above_valence_band_eV": {"HSE06": 1.31, "PBE0": 1.69, "r2SCAN": 0.81, "r2SCAN_in_the_large_cell": 0.81}, "below_conduction_band_in_HSE06_eV": 4.29}, {"transition": "(+1/0)", "above_valence_band_eV": {"HSE06": 1.74, "PBE0": 2.12, "r2SCAN": 1.19, "r2SCAN_in_the_large_cell": 1.2}, "below_conduction_band_in_HSE06_eV": 3.86}, {"transition": "(0/-2)", "above_valence_band_eV": {"HSE06": 4.63, "PBE0": 5.01, "r2SCAN": 4.01, "r2SCAN_in_the_large_cell": 4.0}, "below_conduction_band_in_HSE06_eV": 0.97}], "levels_of_metastable_charges_between": [{"transition": "(0/-1)", "above_valence_band_eV": {"HSE06": 5.41, "r2SCAN": 4.72}, "below_conduction_band_in_HSE06_eV": 0.19}, {"transition": "(-1/-2)", "above_valence_band_eV": {"HSE06": 3.85, "r2SCAN": 3.3}, "below_conduction_band_in_HSE06_eV": 1.75}], "parts_alone": {"Si_Al": {"stable_charges_in_HSE06": [1, -1], "charge_transition_levels": [{"transition": "(+1/-1)", "above_valence_band_eV": {"HSE06": 5.54, "PBE0": 5.92, "r2SCAN": 4.95, "r2SCAN_in_the_large_cell": 4.95}, "below_conduction_band_in_HSE06_eV": 0.06}], "levels_of_metastable_charges_between": [{"transition": "(0/-1)", "above_valence_band_eV": {"HSE06": 5.4, "PBE0": 5.77, "r2SCAN": 4.88, "r2SCAN_in_the_large_cell": 4.88}, "below_conduction_band_in_HSE06_eV": 0.2}]}, "N_i": {"stable_charges_in_HSE06": [3, 2, 1, 0, -1, -3], "charge_transition_levels": [{"transition": "(+3/+2)", "above_valence_band_eV": {"HSE06": 0.1, "PBE0": 0.47, "r2SCAN": -0.53, "r2SCAN_in_the_large_cell": -0.49}, "below_conduction_band_in_HSE06_eV": 5.5}, {"transition": "(+2/+1)", "above_valence_band_eV": {"HSE06": 0.52, "PBE0": 0.89, "r2SCAN": -0.03, "r2SCAN_in_the_large_cell": -0.04}, "below_conduction_band_in_HSE06_eV": 5.08}, {"transition": "(+1/0)", "above_valence_band_eV": {"HSE06": 2.23, "PBE0": 2.6, "r2SCAN": 1.7, "r2SCAN_in_the_large_cell": 1.7}, "below_conduction_band_in_HSE06_eV": 3.37}, {"transition": "(0/-1)", "above_valence_band_eV": {"HSE06": 2.71, "PBE0": 3.09, "r2SCAN": 2.13, "r2SCAN_in_the_large_cell": 2.14}, "below_conduction_band_in_HSE06_eV": 2.89}, {"transition": "(-1/-3)", "above_valence_band_eV": {"HSE06": 5.01, "PBE0": 5.4, "r2SCAN": 4.4, "r2SCAN_in_the_large_cell": 4.42}, "below_conduction_band_in_HSE06_eV": 0.58}], "levels_of_metastable_charges_between": [{"transition": "(-2/-3)", "above_valence_band_eV": {"HSE06": 4.2, "r2SCAN": 3.72}, "below_conduction_band_in_HSE06_eV": 1.39}]}}, "states": [{"method": "HSE06", "charge": 4, "stable_for_fermi_levels_eV": null, "net_spin_μB": 0, "structure": "One Si lies 0.96 Å from a 4-fold site of Al, with 4 N at 1.74 to 1.88 Å and 3 Al at 2.55 Å. One N lies 0.75 Å from a 4-fold site of N, with 1 N at 1.10 Å. Those two atoms are 2.49 Å apart. Of the host's other atoms, these have drawn apart: Al–N from 1.89 to 2.62 Å and Al–N from 1.89 to 2.63 Å.", "energy_eV": {"HSE06": -480.664}, "of_which_Kumagai_Oba_correction_eV": 3.371}, {"method": "HSE06", "charge": 3, "stable_for_fermi_levels_eV": null, "net_spin_μB": 1, "structure": "One Si lies 0.35 Å from a 4-fold site of Al, with 4 N at 1.72 to 1.86 Å. One N lies 0.60 Å from a 4-fold site of N, with 1 N at 1.17 Å and 1 Al at 1.92 Å. Those two atoms are 2.73 Å apart. Of the host's other atoms, these have drawn together: Al–N from 3.08 to 2.17 Å. Of the host's other atoms, these have drawn apart: Al–N from 1.89 to 2.83 Å and Al–N from 1.90 to 2.85 Å. Its largest moments, in μB, are 0.55 on N and 0.24 on N.", "energy_eV": {"HSE06": -480.968}, "of_which_Kumagai_Oba_correction_eV": 1.942}, {"method": "HSE06", "charge": 2, "stable_for_fermi_levels_eV": [0.0, 1.31], "net_spin_μB": 2, "structure": "One Si lies on a 4-fold site of Al, with 4 N at 1.73 to 1.79 Å. One N lies 0.64 Å from a 4-fold site of N, with 1 N at 1.26 Å, 1 Si at 1.79 Å and 1 Al at 1.99 Å. Those two atoms are 1.79 Å apart. Of the host's other atoms, these have drawn apart: Al–N from 1.90 to 2.65 Å. Its largest moments, in μB, are 0.84 on N and 0.75 on N.", "energy_eV": {"HSE06": -481.074}, "of_which_Kumagai_Oba_correction_eV": 0.939, "nearest_atoms": ["N 0.00 -0.77 -0.46", "Si 0.00 0.77 0.46", "N 0.00 -1.85 0.18", "N -1.49 1.42 -0.13", "N 1.49 1.42 -0.13", "N 0.00 0.48 2.19", "Al 0.00 -1.24 -2.39", "N 0.00 0.57 -2.74", "Al 1.78 -2.43 0.57", "Al -1.78 -2.43 0.57"], "next_state_found": {"method": "HSE06", "higher_by_eV": {"HSE06": 0.05}, "net_spin_μB": 2, "structure": "One Si lies 0.31 Å from a 4-fold site of Al, with 4 N at 1.73 to 1.78 Å. One N lies 0.64 Å from a 4-fold site of N, with 1 N at 1.26 Å and 2 Al at 1.92 to 1.95 Å. Those two atoms are 2.64 Å apart. Of the host's other atoms, these have drawn apart: Al–N from 1.90 to 2.71 Å and Al–N from 1.89 to 2.65 Å. Its largest moments, in μB, are 0.89 on N and 0.71 on N."}}, {"method": "HSE06", "charge": 1, "stable_for_fermi_levels_eV": [1.31, 1.74], "net_spin_μB": 1, "structure": "One Si lies 0.39 Å from a 4-fold site of Al, with 4 N at 1.70 to 1.76 Å. One N lies 0.87 Å from a 4-fold site of N, with 1 N at 1.34 Å, 1 Si at 1.70 Å and 3 Al at 2.17 to 2.23 Å. Those two atoms are 1.70 Å apart. Its largest moments, in μB, are 0.48 on N and 0.32 on N.", "energy_eV": {"HSE06": -479.764}, "of_which_Kumagai_Oba_correction_eV": 0.276, "nearest_atoms": ["N -0.74 -0.42 -0.01", "Si 0.74 0.42 0.01", "N -1.49 -0.88 -1.02", "N 1.98 -0.56 -0.71", "N 0.52 2.00 -0.71", "N 0.65 0.36 1.76", "Al -1.07 -0.63 2.13", "Al -2.83 0.25 -0.14", "Al -1.20 -2.60 -0.14"], "next_state_found": {"method": "HSE06", "higher_by_eV": {"HSE06": 0.02}, "net_spin_μB": 1, "structure": "One Si lies 0.37 Å from a 4-fold site of Al, with 4 N at 1.68 to 1.76 Å. One N lies 0.82 Å from a 4-fold site of N, with 1 N at 1.34 Å, 1 Si at 1.68 Å and 1 Al at 1.90 Å. Those two atoms are 1.68 Å apart. Its largest moments, in μB, are 0.56 on N and 0.23 on N."}}, {"method": "HSE06", "charge": 0, "stable_for_fermi_levels_eV": [1.74, 4.63], "net_spin_μB": 0, "structure": "One Si lies 0.34 Å from a 4-fold site of Al, with 4 N at 1.65 to 1.77 Å. One N lies 0.94 Å from a 4-fold site of N, with 1 N at 1.45 Å, 1 Si at 1.65 Å and 3 Al at 2.03 to 2.15 Å. Those two atoms are 1.65 Å apart.", "energy_eV": {"HSE06": -478.023}, "of_which_Kumagai_Oba_correction_eV": 0, "nearest_atoms": ["N -0.72 -0.41 0.03", "Si 0.72 0.41 -0.03", "N -1.52 -0.90 -1.07", "N 2.01 -0.54 -0.76", "N 0.56 2.01 -0.76", "N 0.70 0.40 1.74", "Al -1.04 -0.61 2.02", "Al -2.71 0.24 -0.20", "Al -1.15 -2.50 -0.21"], "next_state_found": {"method": "HSE06", "higher_by_eV": {"HSE06": 0.27}, "net_spin_μB": 0, "structure": "One Si lies on a 4-fold site of Al, with 4 N at 1.66 to 1.77 Å. One N lies 0.82 Å from a 4-fold site of N, with 1 N at 1.47 Å, 1 Si at 1.66 Å and 2 Al at 1.95 to 1.98 Å. Those two atoms are 1.66 Å apart."}}, {"method": "HSE06", "charge": -1, "stable_for_fermi_levels_eV": null, "net_spin_μB": 1, "structure": "One N lies between the sites, with 1 N at 1.47 Å, 1 Si at 1.71 Å and 3 Al at 2.00 to 2.22 Å. One Si lies 0.52 Å from a 4-fold site of Al, with 4 N at 1.71 to 1.85 Å. Those two atoms are 1.71 Å apart. Its largest moments, in μB, are 0.32 on Si.", "energy_eV": {"HSE06": -472.615}, "of_which_Kumagai_Oba_correction_eV": 0.126}, {"method": "HSE06", "charge": -2, "stable_for_fermi_levels_eV": [4.63, 5.6], "net_spin_μB": 0, "structure": "One N lies between the sites, with 4 Al at 1.74 to 1.89 Å. One N lies between the sites, with 1 Si at 1.66 Å, 4 Al at 2.02 to 2.12 Å and 5 N at 2.36 to 2.49 Å. One Si lies 0.34 Å from a 4-fold site of Al, with 4 N at 1.66 to 1.82 Å. A 4-fold site of N is empty, 1.00 Å from the N, 1.51 Å from the N and 2.19 Å from the Si.", "energy_eV": {"HSE06": -468.764}, "of_which_Kumagai_Oba_correction_eV": 0.635, "nearest_atoms": ["N 0.45 0.26 1.50", "N -0.79 -0.46 -0.37", "Si 0.10 0.06 -1.66", "Al 1.94 1.13 1.34", "Al -1.23 0.88 1.09", "Al 0.14 -1.51 1.09", "N 0.34 -1.62 -2.21", "N -1.24 1.11 -2.21", "N 1.65 0.96 -1.93", "Al 0.30 0.18 3.38", "Al -1.25 -2.32 -1.23", "Al -2.65 0.08 -1.24", "N -2.98 0.14 0.65", "N -1.39 -2.66 0.66", "N 2.01 1.18 3.25", "N 0.22 -1.75 3.11", "N -1.40 1.07 3.11"], "next_state_found": {"method": "HSE06", "higher_by_eV": {"HSE06": 0.21}, "net_spin_μB": 0, "structure": "One N lies between the sites, with 4 Al at 1.78 to 2.24 Å, 1 Si at 1.83 Å and 1 N at 2.30 Å. One Si lies on a 4-fold site of Al, with 5 N at 1.75 to 1.97 Å. Those two atoms are 1.83 Å apart. Of the host's other atoms, these have drawn together: Al–N from 3.08 to 1.90 Å. Of the host's other atoms, these have drawn apart: Al–N from 1.90 to 3.17 Å."}}, {"method": "HSE06", "charge": -3, "stable_for_fermi_levels_eV": null, "net_spin_μB": 1, "structure": "One N lies between the sites, with 1 Si at 1.70 Å, 4 Al at 2.00 to 2.04 Å and 5 N at 2.41 to 2.48 Å. One Si lies on a 4-fold site of Al, with 4 N at 1.70 to 1.91 Å. One N lies between the sites, with 4 Al at 1.74 to 1.87 Å. A 4-fold site of N is empty, 1.59 Å from the N, 1.98 Å from the Si and 1.02 Å from the N. Its largest moments, in μB, are 0.36 on Si and 0.13 on N.", "energy_eV": {"HSE06": -462.098}, "of_which_Kumagai_Oba_correction_eV": 1.543}, {"method": "HSE06", "charge": -4, "stable_for_fermi_levels_eV": null, "net_spin_μB": 0, "structure": "One N lies between the sites, with 5 Al at 1.86 to 2.05 Å. One Si lies 0.62 Å from a 4-fold site of Al, with 3 N at 1.65 to 1.84 Å and 1 Al at 2.46 Å. One N lies between the sites, with 1 Si at 1.65 Å and 3 Al at 1.86 to 1.97 Å. A 4-fold site of N is empty, 1.49 Å from the N, 1.58 Å from the Si and 1.23 Å from the N. Of the host's other atoms, these have drawn together: N–Al from 3.08 to 2.01 Å.", "energy_eV": {"HSE06": -456.47}, "of_which_Kumagai_Oba_correction_eV": 2.733}], "search": {"charges_tried": [-4, -3, -2, -1, 0, 1, 2, 3, 4], "r2SCAN_relaxations_in_the_small_cell": 553, "r2SCAN_relaxations_in_the_main_cell": 75, "HSE06_relaxations": 40}, "host_crystal": {"lattice": "relaxed in r²SCAN", "primitive_cell_Å": ["3.1066 0.0000 0.0000", "-1.5533 2.6904 0.0000", "0.0000 0.0000 4.9785"], "atoms_Å": ["Al 0.0000 1.7936 0.0010", "Al 1.5533 0.8968 2.4902", "N 0.0000 1.7936 1.9008", "N 1.5533 0.8968 4.3900"], "static_permittivity_in_r2SCAN_xx_yy_zz": [7.7, 7.7, 9.1], "supercells": {"small": {"atoms": 72, "nearest_image_Å": 9.6}, "main": {"atoms": 160, "nearest_image_Å": 12.4, "matrix": [[-4, 0, 0], [1, -2, 2], [2, 5, 0]], "k_point": [0.188, 0.145, 0.25]}, "large": {"atoms": 320, "nearest_image_Å": 15.9}}}, "notes_on_the_results": {"notes_with_values_in_HSE06_unless_they_name_another_method": ["Si_Al–N_i(-2) has more of the host's atoms off their sites than at 0, so its further carriers may be held by the rearranged host as much as by the defect."]}, "run_times": ["search of many r²SCAN relaxations, four at a time, in the small cell, 14 runs (72 to 73 atoms): 488 to 965 s each on 16 vCPUs (AMD EPYC).", "r²SCAN relaxation, in the main cell, 76 runs: 26 to 174 s each on 8 vCPUs (AMD EPYC).", "HSE06 band edges, in the primitive cell (4 atoms): 8 s on 32 vCPUs (AMD EPYC).", "r²SCAN band edges, in the primitive cell, 2 runs (4 atoms): 6 to 10 s each on 32 vCPUs (AMD EPYC).", "HSE06 relaxation, in the main cell, 41 runs: 5 to 18 s each on one H100.", "r²SCAN relaxation, in the large cell: 29 s on 32 vCPUs (AMD EPYC).", "r²SCAN relaxation, in the large cell, 5 runs: 4 to 9 s each on one H100.", "PBE0 relaxation, in the main cell, 6 runs: 4 to 9 s each on one H100.", "PBE0 band edges, in the primitive cell (4 atoms): 9 s on 32 vCPUs (AMD EPYC)."]}